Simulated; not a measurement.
{"property": "binding energies and charge levels of a defect pair", "host": "zinc-blende GaP", "formula": "GaP", "space_group": "F-43m", "defect": "a vacancy of Ga next to an interstitial H", "symbol": "v_Ga–H_i", "method": "The defects' values and the gaps are calculated by DFT, and not measured. The main ones are the hybrid HSE06's, with r²SCAN's beside them where those were obtained. The program is the DFT code (and for some runs version 0.2.0), a plane-wave PAW code, at 420 eV, with one mean-value k-point in each supercell. In every functional the cell is held at r²SCAN's lattice, and the host's sites and the distances between them are r²SCAN's. At each charge r²SCAN relaxed many starts in the small cell (sites, bonds made or broken, spins and random moves), and the best of those in the main cell. HSE06 then relaxed the best few at the charges that might be stable, with further starts where a carrier might settle on one atom. In the main cell the lowest states' energies add r²SCAN's change from that k-point to a 2×2×2 mesh. Charged cells have Kumagai and Oba's correction (Phys. Rev. B 89, 195205), by our own code, with the static permittivity. Band edges are the perfect crystal's in the same functional, a hybrid's from a coarse mesh plus r²SCAN's change to a fine one, and they aren't shifted to the measured gap. As a check of the size, r²SCAN's lowest structures were relaxed again in the large cell. There is no spin–orbit coupling, dispersion term or vibrational energy. Each run's spin is collinear and fixed. Open shells with no net spin were tried only on dangling bonds in a covalent crystal, or where some moments had turned over by themselves. Holes on separate anions were mostly tried only with parallel spins, so their net spin is undecided.", "known_error": "Against 60 measured levels of pairs, most of them in Si and none a deep one in an oxide, this method's HSE06 missed by 0.09 eV on average and by at most 0.42, so close levels or spins may be in the wrong order, and 14 of the 60 came out metastable or at or beyond a band's edge. Against 18 measured binding energies HSE06 missed by 0.21 eV on average and by at most 0.74, nearly always binding too strongly. Other functionals' values weren't checked against measurements. Levels in wide-gap oxides and nitrides are probably less sure, since they move with the share of exact exchange. The large cell moved about 95% of r²SCAN's levels and bindings by 0.09 eV or less, though it tends to move a layered host's further. Searching 61 defects again, with three times the random moves, found a lower state in HSE06 for 5 of them, by 0.2 to 0.5 eV, and at 7 of 183 stable charges.", "definitions": "The two parts are nearest neighbours of their kinds of site, and an interstitial lies beside its partner or on an atom beside it. A binding energy is the separate parts' energy less the pair's, so it's positive where they attract. At a fixed charge the parts share it in the cheapest way that their counted states allow, which may leave a hole (h⁺) or an electron (e⁻) to the crystal. At a given Fermi level each has its own stable charge, and electrons come and go at that level. A neutral defect is the lowest of its neutral state and its charged ones with their carriers given to the crystal, at the band's edge or self-trapped. Each charge has the lowest sites, shape and spin that were found for it, so a level may join states on unlike sites. Levels are thermodynamic. Stable charges, structures and unlabelled values are HSE06's. A level at or just beyond an edge is of a localised state, and may lie inside the real gap, above all where HSE06's is too narrow. Another functional's values are for the same charges, from its own valence band, and may lie outside its own gap. They're left out where no such state was obtained in it, or its lowest isn't counted. A state isn't counted if a carrier has over 30% of its weight spread on the far half of the atoms, so shallow, hydrogen-like levels are missing, and such a donor or acceptor shows as charged across the gap. Nor is one in which the host breaks down at an extreme charge, by joining its anions with more holes than the parts bring or by further atoms leaving their sites, though most that have a milder charge's shape do count, as do most pairs with v_O at +2. Such states weren't searched in full. A state's energy is its cell's less the perfect cell's, with its electrons exchanged at the valence band's top and no reservoir for its atoms. Its nearest atoms are in Å from its middle. An atom's moment is the spin in its share of the cell, which can be a neighbour's dangling bond's. A small v is a vacancy.", "notes_with_values_in_HSE06_unless_they_name_another_method": ["Some of these results are doubtful; see the notes after them."], "band_gap_eV": {"HSE06": 2.24, "r2SCAN": 1.84}, "binding_energies": {"at_fixed_charge": [{"reaction": "v_Ga(-1) + H_i(+1) → v_Ga–H_i(0)", "binding_eV": {"HSE06": 2.19, "r2SCAN": 2.14, "r2SCAN_in_the_large_cell": 2.14}}, {"reaction": "v_Ga(-2) + H_i(+1) → v_Ga–H_i(-1)", "binding_eV": {"HSE06": 2.5, "r2SCAN": 2.44, "r2SCAN_in_the_large_cell": 2.43}}, {"reaction": "v_Ga(-3) + H_i(+1) → v_Ga–H_i(-2)", "binding_eV": {"HSE06": 2.84, "r2SCAN": 2.76, "r2SCAN_in_the_large_cell": 2.74}}], "by_fermi_level_in_HSE06": [{"fermi_level": "the valence band's top", "reaction": "v_Ga(0) + H_i(+1) + e⁻ → v_Ga–H_i(0)", "doubt": "Undecided, since in HSE06 it would move by -1.2 eV with the rearranged states that aren't counted.", "binding_eV": {"HSE06": 1.6}}, {"fermi_level": "mid-gap", "reaction": "v_Ga(-3) + H_i(+1) → v_Ga–H_i(-2)", "binding_eV": {"HSE06": 2.84}}, {"fermi_level": "the conduction band's bottom", "reaction": "v_Ga(-3) + H_i(-1) → v_Ga–H_i(-2) + 2 e⁻", "binding_eV": {"HSE06": 0.95}}], "between_neutral_defects_in_HSE06": {"binding_eV": {"HSE06": 3.23}, "with_their_carriers_in_the_crystal": []}}, "stable_charges_in_HSE06": [0, -1, -2], "charge_transition_levels": [{"transition": "(0/-1)", "above_valence_band_eV": {"HSE06": 0.46, "r2SCAN": 0.31, "r2SCAN_in_the_large_cell": 0.33}, "below_conduction_band_in_HSE06_eV": 1.78}, {"transition": "(-1/-2)", "above_valence_band_eV": {"HSE06": 0.77, "r2SCAN": 0.58, "r2SCAN_in_the_large_cell": 0.58}, "below_conduction_band_in_HSE06_eV": 1.47}], "parts_alone": {"v_Ga": {"stable_charges_in_HSE06": [0, -1, -2, -3], "charge_transition_levels": [{"transition": "(0/-1)", "above_valence_band_eV": {"HSE06": 0.58, "r2SCAN": 0.36, "r2SCAN_in_the_large_cell": 0.35}, "below_conduction_band_in_HSE06_eV": 1.65}, {"transition": "(-1/-2)", "above_valence_band_eV": {"HSE06": 0.78, "r2SCAN": 0.61, "r2SCAN_in_the_large_cell": 0.62}, "below_conduction_band_in_HSE06_eV": 1.46}, {"transition": "(-2/-3)", "above_valence_band_eV": {"HSE06": 1.1, "r2SCAN": 0.89, "r2SCAN_in_the_large_cell": 0.9}, "below_conduction_band_in_HSE06_eV": 1.13}]}, "H_i": {"stable_charges_in_HSE06": [1, -1], "charge_transition_levels": [{"transition": "(+1/-1)", "above_valence_band_eV": {"HSE06": 1.29, "r2SCAN": 1.02, "r2SCAN_in_the_large_cell": 1.03}, "below_conduction_band_in_HSE06_eV": 0.95}], "levels_of_metastable_charges_between": [{"transition": "(+1/0)", "above_valence_band_eV": {"HSE06": 1.62, "r2SCAN": 1.31, "r2SCAN_in_the_large_cell": 1.31}, "below_conduction_band_in_HSE06_eV": 0.61}, {"transition": "(0/-1)", "above_valence_band_eV": {"HSE06": 0.96, "r2SCAN": 0.74, "r2SCAN_in_the_large_cell": 0.74}, "below_conduction_band_in_HSE06_eV": 1.28}]}}, "states": [{"method": "HSE06, with r²SCAN's change to the finer mesh in its energy", "charge": 2, "stable_for_fermi_levels_eV": null, "net_spin_μB": 0, "structure": "One H lies between the sites, with 1 P at 1.41 Å. A 4-fold site of Ga is empty, 1.10 Å from the H.", "energy_eV": {"HSE06": 3772.101}, "of_which_Kumagai_Oba_correction_eV": 0.141}, {"method": "HSE06, with r²SCAN's change to the finer mesh in its energy", "charge": 1, "stable_for_fermi_levels_eV": null, "net_spin_μB": 1, "structure": "One H lies between the sites, with 1 P at 1.41 Å. A 4-fold site of Ga is empty, 1.09 Å from the H. Of the host's other atoms, these have drawn together: P–P from 3.85 to 2.27 Å. Of the host's other atoms, these have drawn apart: P–Ga from 2.36 to 3.52 Å. Its largest moments, in μB, are 0.32 on P and 0.31 on P.", "energy_eV": {"HSE06": 3771.887}, "of_which_Kumagai_Oba_correction_eV": 0.027}, {"method": "HSE06, with r²SCAN's change to the finer mesh in its energy", "charge": 0, "stable_for_fermi_levels_eV": [0.0, 0.46], "net_spin_μB": 2, "structure": "One H lies between the sites, with 1 P at 1.41 Å. A 4-fold site of Ga is empty, 1.11 Å from the H. Its largest moments, in μB, are 0.44 on P, 0.43 on P and 0.43 on P.", "energy_eV": {"HSE06": 3771.532}, "of_which_Kumagai_Oba_correction_eV": 0, "nearest_atoms": ["H -0.32 0.32 -0.32", "P -1.14 1.14 -1.14", "P 1.65 0.96 1.65", "P -0.96 -1.65 1.65", "P 1.65 -1.65 -0.96", "Ga 0.34 2.44 -2.44", "Ga -2.44 -0.34 -2.44", "Ga -2.44 2.44 0.34"], "next_state_found": {"method": "HSE06", "higher_by_eV": {"HSE06": 0.69}, "net_spin_μB": 0, "structure": "One H lies between the sites, with 1 P at 1.42 Å. A 4-fold site of Ga is empty, 1.06 Å from the H. Of the host's other atoms, these have drawn together: P–P from 3.85 to 2.27 Å. Of the host's other atoms, these have drawn apart: P–Ga from 2.36 to 3.51 Å."}}, {"method": "HSE06, with r²SCAN's change to the finer mesh in its energy", "charge": -1, "stable_for_fermi_levels_eV": [0.46, 0.77], "net_spin_μB": 1, "structure": "One H lies between the sites, with 1 P at 1.42 Å. A 4-fold site of Ga is empty, 1.09 Å from the H. Its largest moments, in μB, are 0.59 on P.", "energy_eV": {"HSE06": 3771.991}, "of_which_Kumagai_Oba_correction_eV": 0.166, "nearest_atoms": ["H 0.32 0.33 0.30", "P 1.13 1.12 1.15", "P -1.58 0.90 -1.51", "P 0.91 -1.61 -1.51", "P -1.70 -1.73 1.06", "Ga 2.43 2.43 -0.32", "Ga -0.34 2.44 2.44", "Ga 2.44 -0.35 2.44"], "next_state_found": {"method": "HSE06, with r²SCAN's change to the finer mesh in its energy", "higher_by_eV": {"HSE06": 0.03}, "net_spin_μB": 1, "structure": "One H lies between the sites, with 1 P at 1.42 Å. A 4-fold site of Ga is empty, 1.10 Å from the H. Its largest moments, in μB, are 0.32 on P and 0.31 on P."}}, {"method": "HSE06, with r²SCAN's change to the finer mesh in its energy", "charge": -2, "stable_for_fermi_levels_eV": [0.77, 2.24], "net_spin_μB": 0, "structure": "One H lies between the sites, with 1 P at 1.42 Å. A 4-fold site of Ga is empty, 1.07 Å from the H.", "energy_eV": {"HSE06": 3772.76}, "of_which_Kumagai_Oba_correction_eV": 0.534, "nearest_atoms": ["H -0.31 -0.31 0.31", "P -1.13 -1.13 1.13", "P -0.94 1.55 -1.55", "P 1.55 -0.95 -1.55", "P 1.55 1.55 0.95", "Ga -2.43 -2.43 -0.34", "Ga -2.43 0.34 2.43", "Ga 0.35 -2.43 2.43"]}], "search": {"charges_tried": [-4, -3, -2, -1, 0, 1, 2, 3, 4], "r2SCAN_relaxations_in_the_small_cell": 479, "r2SCAN_relaxations_in_the_main_cell": 63, "HSE06_relaxations": 12}, "host_crystal": {"lattice": "relaxed in r²SCAN", "primitive_cell_Å": ["2.7255 -2.7255 0.0000", "-2.7255 0.0000 -2.7255", "2.7255 2.7255 0.0000"], "atoms_Å": ["Ga 0.0000 0.0000 0.0000", "P 1.3628 -1.3628 -1.3627"], "static_permittivity_in_r2SCAN_xx_yy_zz": [11.4, 11.4, 11.4], "supercells": {"small": {"atoms": 64, "nearest_image_Å": 10.9}, "main": {"atoms": 216, "nearest_image_Å": 16.4, "matrix": [[-3, -6, -3], [-3, 0, 3], [-3, 0, -3]], "k_point": [0.23, -0.23, -0.25]}, "large": {"atoms": 512, "nearest_image_Å": 21.8}}}, "notes_on_the_results": {"notes_with_values_in_HSE06_unless_they_name_another_method": ["v_Ga(0) has another spin within 0.1 eV, so its spin is undecided.", "In r²SCAN, at some Fermi levels, the atoms of v_Ga are lower as another defect of charge +3, which isn't counted. There: One P lies on a 4-fold site of Ga, with 3 P at 2.26 Å. A 4-fold site of P is empty, 2.29 Å from the P.", "v_Ga(+2) has a state in which atoms of the host have joined or left their sites to take the further holes, which isn't counted. It would lie under the less positive charges for a Fermi level below 0.35 eV.", "v_Ga(+3) has a state in which atoms of the host have joined or left their sites to take the further holes, which isn't counted. It would lie under the less positive charges for a Fermi level below 0.40 eV."]}, "run_times": ["search of many r²SCAN relaxations, four at a time, in the small cell, 14 runs (63 to 65 atoms): 675 to 3,832 s each on 16 vCPUs (AMD EPYC, Intel Xeon).", "r²SCAN relaxation, in the main cell, 64 runs: 4 to 17 s each on one H100.", "HSE06 band edges, in the primitive cell (2 atoms): 6 s on 32 vCPUs (AMD EPYC).", "r²SCAN band edges, in the primitive cell, 2 runs (2 atoms): 5 to 24 s each on 32 vCPUs (AMD EPYC).", "HSE06 relaxation, in the main cell, 13 runs: 10 to 51 s each on one H100.", "r²SCAN single point, in the main cell on 2×2×2 k-points, 18 runs: 7 to 13 s each on one H100.", "r²SCAN single point, in the main cell, 7 runs: 4 to 6 s each on one H100.", "r²SCAN relaxation, in the large cell, 4 runs: 11 to 32 s each on one H100."]}